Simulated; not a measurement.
{"material": "amorphous SiO₂/largely crystalline HfO₂ with an oxide layer of 50% Po and 50% Y, at 3.6×10¹⁴ cations/cm²", "family": "thinner and thicker dipole layers between amorphous silica and largely crystalline hafnia", "design": {"dopant": "Y", "codopant": "Po", "share": 50, "cations": 4}, "added_cations_1e14_per_cm2": {"Po": 1.81, "Y": 1.81}, "method": "Learned potentials made this structure. NEP89 quenched the two films, and PET-MAD relaxed them, and then, with every mass set to 25 u, melted the middle of the stack at 5000 K, held it at 3200 K for 4.5 ps, cooled it to 1400 K in 9 ps and then to 100 K, and relaxed it. r²SCAN at 500 eV (PAW, Γ point, dipole correction) then relaxed it for up to 12 steps, towards 0.12 eV/Å. Atoms tagged 0 stayed where the potentials put them, and those tagged 2 moved as one body. The undoped stacks' and crystalline oxides' values were calculated beforehand in the DFT code, with the same PAW files. A threshold shift is the vacuum step of a blank, which is the same stack with a layer of HfO₂, less this stack's. The blank's layer has as many cations as this one. What HSE06 adds to the blank is taken from a blank with eight. No cell was tested for whether bonds still join the silica to the hafnia.", "check_against_measurements": "At this dose the method failed its check. With La, Al and Y, mean shifts from the blank were 0.165 V off, where predicting no shift gives 0.166, though the three came out in the measured order. From the stack with no layer, which wasn't the check's zero, they were 0.05 V off. The measured values were interpolated or scaled from other doses, and the other elements and quantities are unchecked at this one. No measured shift was compared for Po. Measured with Y alone, in other stacks: −0.14 V for 0.1 nm of its oxide, and −0.22 V for 0.7 nm (Zheng et al., IEEE Transactions on Electron Devices, 2022).", "limits": "There is no silicon channel, gate metal or fixed charge, and the layer was put at the interface by hand. The potentials have no explicit long-range electrostatics. PET-MAD's energies favour large dipoles more than r²SCAN's do, so it probably exaggerates differences between layers. The slab's free faces can set its gap. The melt's height is fixed by an assumed volume for each oxide, which the added thickness mostly repeats.", "note": "This is one small glass. Its step scatters from glass to glass by 0.6 to 1.2 V, depending on the layer, so only the mean of many is a prediction. A state's shares are as the DFT code divides it among the atoms, and another division would give other shares.", "zero_of_the_shifts": "The blank only adds HfO₂ to HfO₂, which should shift nothing, yet its vacuum step lies 0.21 ± 0.05 V from that of the stack with no layer, for an unknown cause. So the zero of these shifts is unsure by about that much, and those from the blank were mostly more negative than the measured ones.", "threshold_shift_of_all_cells_V": {"mean": -0.517, "standard_error": 0.073, "cells": 127, "mean_from_the_stack_with_no_layer": -0.297}, "r2SCAN": {"vacuum_step_hafnia_less_silica_eV": -2.084, "slab_gap_eV": 3.195, "highest_filled_state_shares": {"O": 0.96, "Si": 0.03, "Hf": 0.0, "Po": 0.0, "Y": 0.01}, "lowest_empty_state_shares": {"O": 0.48, "Si": 0.02, "Hf": 0.04, "Po": 0.44, "Y": 0.01}, "threshold_shift_V": 1.42, "largest_force_left_eV_per_angstrom": 0.383, "dopants": {"Po": {"effective_coordination_number": 3.42, "oxygen_bond_angstrom": 2.056, "share_of_its_oxygens_on_Si": 0.57, "share_of_its_oxygens_on_Hf": 0.43}, "Y": {"effective_coordination_number": 5.48, "oxygen_bond_angstrom": 2.267, "share_of_its_oxygens_on_Si": 0.5, "share_of_its_oxygens_on_Hf": 0.5}}, "Si_O_Si_bridges": 43, "oxygens_on_one_Si": 10, "O_O_bonds": 0}, "structure_from_the_learned_potentials": {"cell_angstrom": [10.5, 10.5, 28.0], "elements": "O Si Si O Si Si O O O O O O O O Si Si O Si O O Si O Si O O O O O O O O O Si Si Si Si O Si O O O O O O O O O Si Si Si O O Si O Si Si Si O O Si O Si O O O O O O O O Si O O O O Hf O Hf Hf O O Hf O O Hf O O O O O O O O O Hf O O O O Hf Hf O Hf Hf Hf O O Hf O Hf O O Hf Hf Hf O Hf O Hf Hf O Hf O O O O O O O O O O O O Hf O O Hf O O Hf Hf O O O Po O O O O Po O Y O Y", "tags": "00111101010010011110101010000111100000111001111110000100010111100000100121211221211121122222111212121221122221222221121211111112212111122221121211111111111", "positions_angstrom": [[3.792, 8.636, 7.879], [7.759, 6.128, 6.146], [9.798, 1.185, 9.73], [7.73, 8.034, 14.752], [0.167, 8.595, 9.218], [2.986, 10.435, 12.024], [2.529, 9.743, 5.95], [4.192, 5.402, 10.115], [0.84, 8.974, 7.753], [9.516, 7.493, 8.886], [9.82, 1.981, 8.282], [0.315, 0.647, 6.262], [0.938, 8.004, 10.477], [5.934, 2.507, 5.856], [5.158, 8.145, 8.62], [7.219, 0.489, 11.565], [7.73, 4.327, 12.214], [3.191, 1.114, 9.283], [5.201, 3.951, 12.601], [5.305, 6.587, 8.238], [1.669, 2.45, 11.264], [7.894, 6.068, 7.757], [4.941, 6.604, 10.949], [7.062, 10.428, 5.81], [6.272, 2.901, 10.259], [6.581, 5.103, 5.698], [7.075, 1.338, 8.008], [5.059, 8.904, 5.573], [7.426, 7.683, 5.737], [4.914, 8.073, 10.223], [4.139, 0.075, 13.116], [6.158, 0.312, 10.358], [7.977, 5.792, 11.531], [0.003, 4.905, 6.285], [1.467, 10.311, 7.035], [2.9, 5.617, 6.079], [6.392, 8.9, 7.878], [5.436, 4.038, 6.163], [2.962, 4.739, 14.3], [4.23, 6.739, 12.408], [8.517, 1.062, 10.744], [0.161, 3.307, 6.132], [8.515, 2.015, 5.959], [6.519, 6.303, 11.094], [7.999, 6.272, 18.238], [0.227, 2.182, 10.612], [1.738, 3.781, 12.124], [6.47, 3.258, 11.899], [6.072, 1.556, 9.293], [7.073, 1.446, 6.389], [10.377, 5.223, 7.884], [4.625, 1.343, 8.587], [3.629, 8.592, 6.243], [8.888, 5.378, 10.244], [6.535, 8.962, 6.239], [9.963, 1.967, 6.662], [4.356, 5.309, 8.503], [0.613, 5.684, 13.409], [9.2, 5.596, 5.564], [1.483, 4.39, 13.611], [3.234, 10.445, 10.411], [8.22, 8.534, 13.307], [10.167, 10.13, 9.599], [1.372, 5.433, 5.611], [4.016, 4.548, 5.492], [2.956, 5.472, 7.704], [5.168, 4.098, 7.778], [2.117, 0.875, 8.108], [2.192, 9.146, 12.599], [3.246, 7.139, 5.671], [9.157, 5.873, 8.737], [6.873, 1.779, 12.527], [4.413, 7.376, 22.508], [0.964, 4.12, 18.857], [0.916, 10.19, 22.463], [6.158, 10.375, 18.375], [4.396, 9.045, 18.842], [0.915, 3.57, 20.973], [4.416, 8.822, 20.986], [6.152, 3.737, 16.768], [6.167, 4.985, 20.492], [2.788, 5.018, 18.406], [10.302, 6.233, 17.047], [2.779, 9.101, 16.844], [4.414, 3.569, 20.975], [4.132, 7.466, 15.106], [7.331, 9.598, 12.42], [6.167, 10.235, 20.502], [0.914, 4.936, 22.448], [7.913, 10.189, 22.462], [7.917, 4.936, 22.448], [2.665, 4.984, 20.492], [2.754, 3.683, 16.879], [2.468, 6.635, 17.336], [2.652, 10.435, 18.333], [7.912, 2.132, 22.504], [2.783, 2.471, 10.089], [7.912, 7.376, 22.507], [4.397, 1.061, 18.736], [6.164, 6.232, 22.078], [7.708, 7.833, 16.835], [4.413, 2.13, 22.506], [0.915, 8.823, 20.988], [1.162, 2.404, 16.504], [7.805, 2.421, 16.898], [2.666, 2.455, 20.691], [9.665, 7.709, 20.696], [7.915, 8.823, 20.987], [9.664, 10.236, 20.506], [6.26, 5.167, 18.273], [6.164, 7.709, 20.695], [2.664, 10.236, 20.504], [9.664, 6.23, 22.078], [9.663, 0.988, 22.087], [2.664, 6.231, 22.078], [0.947, 9.03, 18.802], [9.62, 4.878, 18.287], [0.915, 2.132, 22.503], [9.692, 10.207, 18.402], [6.164, 0.984, 22.085], [8.559, 1.49, 15.245], [0.899, 7.855, 16.739], [0.772, 1.038, 18.079], [8.109, 1.004, 18.267], [6.064, 9.002, 16.909], [0.865, 3.189, 14.581], [7.853, 9.027, 18.814], [9.664, 2.457, 20.693], [4.419, 10.188, 22.46], [7.856, 3.739, 18.758], [4.416, 4.935, 22.448], [6.082, 6.49, 16.685], [1.886, 1.179, 12.27], [9.735, 3.291, 16.959], [4.382, 7.646, 17.194], [9.666, 4.984, 20.491], [6.163, 2.456, 20.692], [7.914, 3.571, 20.974], [2.665, 7.71, 20.696], [4.465, 3.748, 18.838], [4.476, 2.427, 17.266], [2.665, 0.986, 22.086], [4.529, 6.227, 18.648], [0.915, 7.376, 22.507], [6.061, 1.229, 16.81], [4.732, 5.627, 14.045], [0.796, 0.645, 15.311], [8.6, 7.118, 12.392], [1.223, 8.085, 14.871], [9.656, 9.355, 13.405], [9.991, 1.056, 13.882], [2.944, 1.219, 16.648], [0.636, 7.667, 12.61], [9.557, 8.937, 16.851], [3.058, 9.364, 14.62]]}, "structure_after_r2SCAN": {"cell_angstrom": [10.5, 10.5, 28.0], "elements": "O Si Si O Si Si O O O O O O O O Si Si O Si O O Si O Si O O O O O O O O O Si Si Si Si O Si O O O O O O O O O Si Si Si O O Si O Si Si Si O O Si O Si O O O O O O O O Si O O O O Hf O Hf Hf O O Hf O O Hf O O O O O O O O O Hf O O O O Hf Hf O Hf Hf Hf O O Hf O Hf O O Hf Hf Hf O Hf O Hf Hf O Hf O O O O O O O O O O O O Hf O O Hf O O Hf Hf O O O Po O O O O Po O Y O Y", "tags": "00111101010010011110101010000111100000111001111110000100010111100000100121211221211121122222111212121221122221222221121211111112212111122221121211111111111", "positions_angstrom": [[3.792, 8.636, 7.879], [7.759, 6.128, 6.146], [9.872, 1.157, 9.724], [7.992, 7.739, 14.491], [0.249, 8.564, 9.234], [3.064, 10.588, 11.979], [2.529, 9.743, 5.95], [4.165, 5.387, 10.099], [0.84, 8.974, 7.753], [9.562, 7.454, 9.02], [9.82, 1.981, 8.282], [0.315, 0.647, 6.262], [1.165, 7.957, 10.391], [5.934, 2.507, 5.856], [5.158, 8.145, 8.62], [7.308, 0.416, 11.518], [7.668, 4.211, 12.189], [3.184, 1.192, 9.238], [5.118, 3.742, 12.515], [5.305, 6.587, 8.238], [1.811, 2.624, 11.167], [7.894, 6.068, 7.757], [4.889, 6.602, 10.918], [7.062, 10.428, 5.81], [6.278, 2.824, 10.228], [6.581, 5.103, 5.698], [7.075, 1.338, 8.008], [5.059, 8.904, 5.573], [7.426, 7.683, 5.737], [4.934, 8.077, 10.224], [4.35, -0.142, 12.889], [6.255, 0.222, 10.299], [7.925, 5.643, 11.452], [0.003, 4.905, 6.285], [1.467, 10.311, 7.035], [2.9, 5.617, 6.079], [6.392, 8.9, 7.878], [5.436, 4.038, 6.163], [2.9, 4.922, 14.161], [4.054, 6.694, 12.312], [8.598, 1.088, 10.75], [0.161, 3.307, 6.132], [8.515, 2.015, 5.959], [6.428, 6.218, 11.218], [8.524, 5.673, 17.751], [0.392, 2.031, 10.649], [1.715, 4.011, 11.932], [6.442, 3.118, 11.861], [6.081, 1.493, 9.278], [7.073, 1.446, 6.389], [10.377, 5.223, 7.884], [4.625, 1.343, 8.587], [3.629, 8.592, 6.243], [8.754, 5.2, 10.133], [6.535, 8.962, 6.239], [9.963, 1.967, 6.662], [4.356, 5.309, 8.503], [0.435, 5.543, 13.471], [9.2, 5.596, 5.564], [1.473, 4.35, 13.534], [3.192, 10.536, 10.368], [8.411, 8.308, 13.067], [10.223, 10.084, 9.658], [1.372, 5.433, 5.611], [4.016, 4.548, 5.492], [2.956, 5.472, 7.704], [5.168, 4.098, 7.778], [2.117, 0.875, 8.108], [1.925, 9.582, 12.622], [3.246, 7.139, 5.671], [9.157, 5.873, 8.737], [6.846, 1.651, 12.491], [4.928, 6.79, 22.089], [1.511, 3.447, 18.39], [1.431, 9.605, 22.044], [6.676, 9.892, 17.986], [4.912, 8.537, 18.488], [1.43, 2.985, 20.554], [4.931, 8.236, 20.567], [6.658, 3.21, 16.316], [6.682, 4.4, 20.072], [3.318, 4.47, 17.983], [10.962, 5.613, 16.78], [3.205, 8.602, 16.606], [4.93, 2.984, 20.556], [4.589, 7.34, 14.843], [7.569, 9.509, 12.315], [6.682, 9.65, 20.082], [1.43, 4.35, 22.029], [8.428, 9.604, 22.043], [8.432, 4.351, 22.029], [3.18, 4.398, 20.073], [3.324, 3.194, 16.404], [3.041, 6.106, 16.924], [3.124, 9.985, 17.988], [8.428, 1.546, 22.085], [2.822, 2.632, 9.911], [8.428, 6.791, 22.087], [4.9, 0.554, 18.3], [6.679, 5.646, 21.659], [8.162, 7.334, 16.487], [4.928, 1.544, 22.087], [1.43, 8.238, 20.569], [1.63, 2.008, 16.137], [8.287, 1.867, 16.397], [3.181, 1.87, 20.272], [10.18, 7.124, 20.277], [8.43, 8.237, 20.568], [10.179, 9.65, 20.087], [6.755, 4.605, 17.846], [6.679, 7.123, 20.276], [3.179, 9.651, 20.084], [10.179, 5.645, 21.659], [10.178, 0.403, 21.668], [3.18, 5.646, 21.659], [1.412, 8.45, 18.415], [10.12, 4.278, 17.907], [1.43, 1.546, 22.083], [10.198, 9.656, 17.991], [6.679, 0.399, 21.666], [9.04, 0.988, 14.733], [1.423, 7.304, 16.432], [1.284, 0.495, 17.707], [8.621, 0.436, 17.776], [6.55, 8.513, 16.592], [1.186, 2.976, 14.379], [8.37, 8.472, 18.415], [10.179, 1.871, 20.273], [4.934, 9.602, 22.041], [8.325, 3.165, 18.358], [4.931, 4.35, 22.029], [6.524, 5.995, 16.306], [2.34, 1.553, 12.283], [10.188, 2.71, 16.597], [4.873, 7.191, 16.897], [10.181, 4.398, 20.071], [6.678, 1.871, 20.272], [8.429, 2.986, 20.554], [3.18, 7.124, 20.277], [4.977, 3.189, 18.4], [4.988, 1.896, 16.793], [3.18, 0.401, 21.666], [5.038, 5.674, 18.289], [1.43, 6.791, 22.088], [6.558, 0.686, 16.371], [4.751, 5.496, 13.846], [1.251, 0.283, 14.989], [8.687, 6.95, 12.128], [1.744, 7.744, 14.577], [9.914, 8.977, 13.19], [10.535, 0.513, 13.452], [3.442, 0.683, 16.188], [0.98, 7.438, 12.488], [10.063, 8.339, 16.47], [3.347, 9.272, 14.492]]}, "run_times": ["melt and quench of 2 cells with the learned potential PET-MAD, 64 runs (155 atoms): 2,011 to 4,575 s each on 4 vCPUs (AMD EPYC, Intel Xeon).", "r²SCAN relaxation, 128 runs (155 atoms): 317 to 1,698 s each on 16 vCPUs (AMD EPYC, Intel Xeon).", "HSE06 single point, 4 runs (155 atoms): 602 to 861 s each on 16 vCPUs (AMD EPYC)."]}